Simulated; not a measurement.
{"formula": "La8O8Te3Se", "space_group": "P4/mmm", "property": "relaxed structure and formation energy", "method": {"name": "r²SCAN", "program": "dft", "known_error": "On oxides and halides in our tests, it missed measured formation enthalpies by 0.07 eV per atom and volumes by 1% on average. Its competing phases and elements may have used one too. Put on one zero, their energies agreed within 0.13 meV per atom in nine of ten, but about one magnetic run in fifty ended in another state."}, "notes": ["A learned potential took the relaxation's first steps, and DFT finished it. No distortion of lower symmetry was looked for, except any that an order of spins or orbitals brings, so the crystal may be unstable against one.", "The values with spin–orbit coupling rest on a further run, with no atom moved. All the others leave it out.", "The hull is built from a list of measured and predicted phases of these elements, in the same method. Most of those were relaxed by a learned potential and then loosely by DFT, which in a few left the potential's cell as it was.", "A label such as La1 counts that element's sites, in the structure's order.", "Our list of phases has no other structure of this formula, so none was compared.", "The relaxed crystal is itself among the listed phases, one from the Materials Project.", "The gap in r²SCAN is typically 20 to 30% too narrow, by our tests.", "With spin–orbit coupling a gap in r²SCAN is usually too narrow, so it needn't be nearer the real one than the gap without."], "caution": "Some of these results are doubtful; see the notes after them.", "values": {"formation_energy_eV_per_atom": -3.322, "energy_above_hull_meV_per_atom": 4, "cohesive_energy_eV_per_atom": 6.5, "band_gap_eV": 2.39, "density_g_per_cm3": 6.41, "volume_Å3_per_atom": 22.02, "magnetic_order": "none", "formation_energy_with_spin_orbit_eV_per_atom": -3.32, "band_gap_with_spin_orbit_eV": 2.19, "dimensions_of_bonding": 3, "is_polar": false, "nearest_neighbours_Å": {"La–O": 2.38, "La–Se": 3.5, "La–Te": 3.58}, "neighbours": {"La1, La2 and La3": "4 O at 2.38 Å and 4 Te at 3.58 Å [LaO₄Te₄ square antiprism]", "La4": "4 O at 2.38 Å, 4 Se at 3.50 Å and 5 La (4 at 3.77 and 1 at 3.90 Å) [LaO₄Se₄ square antiprism]", "O1 and O2": "4 La at 2.38 Å", "Te1 and Te2": "8 La at 3.58 Å", "Se": "8 La at 3.50 Å"}, "lowest_mixture_of_other_formulas": [{"formula": "La2O2Te", "space_group": "I4/mmm", "share_of_atoms": 0.75, "formation_energy_eV_per_atom": -3.302, "structure_is_from": "the Materials Project"}, {"formula": "La2O2Se", "space_group": "P-3m1", "share_of_atoms": 0.25, "formation_energy_eV_per_atom": -3.395, "structure_is_from": "the Materials Project"}], "energy_above_that_mixture_meV_per_atom": 4}, "structure": {"cell": {"a": 4.105, "c": 26.143}, "sites": [["La", "2g", 0, 0, 0.1727], ["La", "2g", 0, 0, 0.3331], ["La", "2h", 0.5, 0.5, 0.0802], ["La", "2h", 0.5, 0.5, 0.4254], ["O", "4i", 0, 0.5, 0.1264], ["O", "4i", 0, 0.5, 0.3793], ["Te", "1a", 0, 0, 0], ["Te", "2h", 0.5, 0.5, 0.2529], ["Se", "1b", 0, 0, 0.5]], "relaxed_in": "r²SCAN", "before_relaxation": {"source": "a calculated one from the Materials Project", "space_group": "P4/mmm", "cell": {"a": 4.112, "c": 26.221}, "sites": [["La", "2g", 0, 0, 0.1708], ["La", "2g", 0, 0, 0.3295], ["La", "2h", 0.5, 0.5, 0.0792], ["La", "2h", 0.5, 0.5, 0.4222], ["O", "4i", 0, 0.5, 0.125], ["O", "4i", 0, 0.5, 0.3756], ["Te", "1a", 0, 0, 0], ["Te", "2h", 0.5, 0.5, 0.25], ["Se", "1b", 0, 0, 0.5]]}}, "notes_on_the_results": {"notes": ["Through their 4 O and 4 Te, La1 to La3 each share faces with 5 La, edges with 8 La, and corners with 8 La. Through its 4 O and 4 Se, La4 shares faces with 5 La, edges with 8 La, and corners with 8 La.", "The formation energy is relative to double hcp La, O₂ molecules, trigonal Te and trigonal Se.", "No moments survive from a start with parallel spins.", "Whether the band gap is direct is left open, since the calculated cell is nearly 4 copies of a smaller one, whose bands it folds together."]}, "run_times": {"relaxation_and_ground_state": ["r²SCAN single point, 3 runs (20 atoms): from 13 s (25 k-points) to 25 s (98 k-points) on 4 vCPUs (AMD EPYC), summing to 63 s.", "r²SCAN relaxation (20 atoms, 32 k-points, 5 steps): 28 s on 4 vCPUs (AMD EPYC).", "r²SCAN single point with band energies (20 atoms, 32 k-points, bands at 36 k-points): 17 s on 16 vCPUs (AMD EPYC).", "r²SCAN single point with band energies, 2 runs (20 atoms, 32 k-points): 19 s (bands at 7 k-points) and 21 s (bands at 13 k-points) on 4 vCPUs (AMD EPYC).", "r²SCAN+SOC single point with band energies, 2 runs (20 atoms, 25 k-points): 23 s (bands at 12 k-points) and 31 s (with a search for the band edges over many further k-points) on 16 vCPUs (AMD EPYC).", "Together these used 28 vCPU-minutes."]}}